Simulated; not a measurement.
{"formula": "CeAlSi2", "space_group": "P-3m1", "property": "magnetic ordering temperature, exchange couplings and magnons", "method": {"name": "r²SCAN linear response, with a classical Monte Carlo", "program": "The DFT code and UppASD 6.0.2"}, "notes": ["The spins are turned slightly, with all the electrons free to relax, and the energy is mapped on E = −Σ J e·e over pairs of unit vectors, so a positive J favours parallel spins.", "The response is on a k-mesh of 280 points, with 172 empty bands and a smearing of 0.1 eV.", "The Curie–Weiss temperature is much rougher than an ordering temperature, and can have the wrong sign where couplings compete.", "The remaining notes are on the crystal's structure and ground state.", "r²SCAN leaves the 4f electron of trivalent Ce at the Fermi level, which can make an insulator a metal. A partly filled 4f shell has several states in r²SCAN, and a calculation can end in one that is up to 0.1 eV per atom above the lowest.", "r²SCAN can give a metal moments that are too large, or that the real one lacks, and can choose the wrong order."], "caution": "Some of these results are doubtful; see the notes after them.", "values": {"neel_temperature_K": null}, "structure": {"cell": {"a": 4.146, "c": 11.201}, "sites": [["Ce", "2c", 0, 0, 0.1811], ["Al", "2d", "1/3", "2/3", 0.4169], ["Si", "2d", "1/3", "2/3", 0.0065], ["Si", "2d", "1/3", "2/3", 0.6451]], "relaxed_in": "r²SCAN", "starting_structure": "a calculated one from the Materials Project"}, "ground_state": {"method": "r²SCAN", "program": "dft", "energy_above_hull_meV_per_atom": 0, "magnetic_order": "antiferromagnetic", "kind_of_order_is_decided_in_this_method": false}, "notes_on_the_results": {"notes": ["Because of the f moments of Ce, none of the figures below is given as a value.", "In this calculation it is a metal. Its spins are Ce 1.00 μB, with what they induce around them. Spin–orbit coupling is left out, and the functional describes the f moments of Ce badly, so what follows may be far from the truth.", "The chief couplings in meV, each with the first atom's number of such neighbours and how their spins lie: Ce–Ce −0.24 (1 at 4.06 Å, opposed), +0.95 (4 at 4.15 Å, parallel), +0.22 (2 at 4.15 Å, parallel), +0.50 (2 at 5.80 Å, opposed), −0.22 (2 at 5.80 Å, opposed), +0.21 (2 at 5.80 Å, opposed), −0.34 (1 at 7.14 Å, opposed), −0.18 to +0.16 (12 at 8.25 Å, opposed), +0.16 (2 at 9.23 Å, opposed), −0.11 (2 at 9.23 Å, opposed), +0.08 (2 at 9.23 Å, opposed). They are chosen by strength, number and nearness, and the strongest left out is Ce–Ce −0.25 to +0.08 (6 at 10.13 Å, opposed).", "All of one atom's couplings add up to: Ce +4.19 meV. In such a sum each counts as positive where it favours this order. The model fades them out between 7 and 14 Å, and each sum is of the faded ones, though the chief couplings are given whole. Pairs that the crystal's symmetry relates have different couplings in this order, which no Heisenberg model on a rigid lattice would give. One cause may be that the order strains the cell, so that the pairs' lengths differ from those listed by up to 0.03 Å. The couplings are therefore averaged, and then add up to: Ce +4.18 meV. In the model, parallel spins lie 0.30 meV per spin below this order, with the structure held.", "Cooled in UppASD, the model ends in another collinear order, 0.49 meV per spin below this order. That gain is 19.0% of the cooled state's energy. In that state the Ce–Ce pairs at 5.80 Å that are opposed in this order have a mean cosine of +1.00, and the Ce–Ce pairs at 8.25 Å that are opposed in this order have a mean cosine of 0.00. That is for the averaged couplings. With those that were calculated, a small turn lowers this order's energy markedly, so a canted state or another order may lie lower.", "In a classical Monte Carlo (UppASD) the cooled state orders at 15 K, against 20 K in mean field. That state isn't the collinear order that was calculated. Couplings from small turns may not hold so far from the calculated order, so they suggest only that turning some spins would lower it. Moments this small change their size as they turn, which the model leaves out, so the temperatures may be wrong by a factor of two or more. The Curie–Weiss temperature is +19 K.", "The remaining notes are on the crystal's structure and ground state.", "The magnetic order is undecided, since the lowest states are too close to rank with confidence.", "A distortion to a lower symmetry strains the crystal by up to 0.3% and shifts atoms by up to 0.01 Å, which is averaged out in the structure that is given."]}, "run_times": {"this_property": ["r²SCAN single point (16 atoms, 48 k-points, spin-polarised, light settings): 82 s on 4 vCPUs (AMD EPYC).", "r²SCAN single point with exchange couplings (16 atoms, 280 k-points, spin-polarised): 18 min on 32 vCPUs (AMD EPYC).", "UppASD, classical Heisenberg Monte Carlo temperature scan with the model's ground state (4 spins and 284 couplings per cell, supercells of some thousands of spins): 36 s on 16 vCPUs (Intel Xeon).", "Together these used 9.7 vCPU-hours."]}}